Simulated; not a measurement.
{"material": "amorphous Si₇₄Zr₁₆B₁₀ oxide", "nominal_atomic_percent": {"B": 3.39, "O": 66.1, "Si": 25.08, "Zr": 5.42}, "how_its_cells_were_made": "The learned potential PET-MAD-S 1.6 cooled 6 melts of about 99 atoms (starting temperature 4300 to 4500 K) at 120 K/ps, with its pressure corrected to DFT's, to 45% of their starting temperature, and then to 300 K in a few ps. VASP, in r²SCAN+rVV10 without spin, then relaxed each glass's atoms and volume at 0 K. Springs kept the hot anions from pairing. So fast a quench leaves more disorder than a real glass has, and the composition may really crystallise or unmix.", "cell": "Number 5 of 6. One cell's values scatter about the glass's.", "atoms_in_the_cell": {"B": 2, "O": 65, "Si": 25, "Zr": 6}, "structure": {"method": "A learned potential's quench, last relaxed in r²SCAN+rVV10 by our DFT code.", "cubic_cell_side_angstrom": 11.323, "positions_angstrom": {"B": [[7.75, 8.1, 1.16], [5.3, 5.16, 4.0]], "O": [[10.82, 10.02, 9.26], [5.36, 7.36, 10.04], [1.51, 8.24, 9.98], [6.19, 5.72, 3.15], [8.2, 9.23, 0.5], [8.89, 4.38, 9.9], [7.82, 7.89, 9.38], [1.54, 6.48, 3.87], [9.28, 8.11, 7.24], [10.68, 6.92, 5.39], [10.1, 6.73, 9.41], [1.71, 4.95, 1.82], [3.9, 8.22, 6.32], [6.0, 8.73, 7.72], [6.96, 3.48, 8.24], [10.86, 9.52, 5.68], [9.52, 3.39, 7.6], [4.49, 9.24, 3.5], [3.24, 6.8, 8.57], [11.23, 9.56, 3.07], [4.42, 6.1, 4.57], [5.67, 1.46, 5.08], [1.05, 7.6, 1.55], [3.83, 9.75, 8.59], [0.22, 4.74, 9.37], [8.49, 11.16, 10.06], [10.82, 1.06, 10.37], [8.6, 7.05, 1.3], [0.55, 7.88, 7.5], [7.65, 2.87, 3.96], [2.36, 5.67, 10.74], [6.22, 9.87, 10.07], [10.44, 5.43, 0.42], [8.21, 2.02, 1.54], [3.64, 1.48, 10.51], [8.69, 4.5, 2.13], [11.25, 4.49, 4.74], [3.79, 3.78, 0.6], [3.48, 6.88, 1.81], [10.2, 2.59, 3.24], [10.45, 6.22, 2.93], [10.76, 2.15, 5.78], [4.61, 3.69, 9.45], [3.77, 9.22, 0.05], [1.86, 10.93, 10.06], [1.39, 3.14, 11.24], [3.05, 1.41, 5.9], [5.75, 1.83, 2.5], [6.63, 0.09, 0.67], [6.48, 8.08, 1.63], [4.88, 4.69, 7.07], [1.46, 2.5, 4.04], [0.66, 2.19, 8.14], [2.06, 9.36, 4.55], [0.82, 0.21, 4.75], [1.84, 5.54, 6.85], [5.15, 3.82, 4.22], [8.25, 5.74, 7.8], [3.19, 0.31, 3.63], [0.2, 9.75, 0.41], [4.79, 10.8, 6.46], [9.79, 0.8, 7.94], [6.02, 2.48, 11.3], [2.28, 9.88, 2.04], [4.95, 1.97, 7.55]], "Si": [[2.28, 4.38, 0.42], [10.54, 2.15, 7.37], [1.95, 6.48, 2.29], [0.83, 9.19, 1.78], [9.95, 0.09, 9.4], [8.85, 7.12, 8.42], [6.3, 8.39, 9.26], [6.06, 2.52, 3.94], [9.52, 5.81, 1.7], [0.77, 9.66, 10.21], [2.15, 1.13, 4.58], [8.72, 3.01, 2.74], [6.68, 1.63, 1.19], [10.7, 8.12, 6.46], [4.61, 1.07, 6.24], [3.1, 10.01, 3.44], [10.25, 5.24, 10.16], [0.54, 9.97, 4.52], [4.52, 2.85, 10.82], [0.01, 6.01, 4.26], [5.35, 3.49, 8.02], [7.46, 10.41, 11.03], [4.58, 9.36, 7.18], [11.25, 2.91, 4.45], [8.37, 4.21, 8.36]], "Zr": [[1.28, 1.7, 9.94], [3.64, 6.2, 6.57], [3.99, 10.71, 10.27], [3.43, 7.4, 10.51], [5.1, 7.44, 2.86], [1.22, 6.35, 8.57]]}}, "density": {"method": "The volume that VASP's r²SCAN+rVV10 gave after the learned potential's quench.", "known_error": "It was 4% from the measured density (root mean square) in 45 oxide glasses and dense films.", "g_per_cm3": 2.64}, "thermal_conductivity": {"method": "Calculated by the harmonic theory of Allen and Feldman, in r²SCAN+rVV10 without spin, by our plane-wave PAW DFT code. That relaxed the cell's atoms again at its volume, to 0.003 eV/Å, and found its force constants by perturbation theory, at 500 eV and Γ. They were interpolated to 4×4×4 wavevectors, with the long-ranged forces of the Born charges. A mode's diffusivity sums its couplings to the others by the heat flux, and we gave that sum's delta function a Gaussian's standard deviation of 1.5 meV, which is four spacings of the lower half of the modes. The modes have Bose–Einstein statistics, and the structure is frozen at every temperature. Anharmonicity, the long free paths of sound waves, any electrons' heat and a film's interfaces are left out.", "known_error": "It usually reads low, and it failed its check on films. For about 55 bulk oxide glasses at room temperature, it gave a median 0.8 of the measured value, and 0.65 to 1.1 for eight in ten. About a quarter of those were measured as diffusivities, which we multiplied by our own heat capacities. For 19 oxide and nitride films the median was 0.8 too, but that range was 0.5 to 1.6, and it predicted the changes between one laboratory's films no better than assuming none. In–Zn and In–Ga–Zn oxides read 0.45 to 0.75, and no oxide of Hf or Zr could be checked. Other temperatures are nearly unchecked, and the cold values can be much lower still, as Si₃N₄'s was at 100 K.", "cautions": ["Some of these results are doubtful; see the notes after them."], "at_300_k_w_per_m_k": 0.778, "along_x_y_and_z_at_300_k_w_per_m_k": [0.698, 0.864, 0.771], "by_temperature_w_per_m_k": {"100 K": 0.412, "150 K": 0.554, "200 K": 0.652, "250 K": 0.723, "300 K": 0.778, "400 K": 0.854, "500 K": 0.904, "600 K": 0.936}, "notes_on_the_results": {"cautions": ["In this cell, some interpolated modes away from Γ are imaginary, and are left out."]}}, "dielectric_response": {"method": "Perturbation theory in r²SCAN+rVV10 by our DFT code, on a shifted 2×2×2 mesh, with the ions' part from the harmonic modes at Γ. One soft mode can dominate that part in a cell.", "known_error": "These weren't themselves checked against measurements. In 356 oxide cells both constants were a median 2% above those of a method in VASP, whose static constant erred by about 25% against measured oxides. That one was 1.6 to 1.8 times too high for five of nine films with much La or Zr, and only 0.4 to 0.6 of the four highest measured constants, those of Nb₂O₅, SrTa₂O₆, LaLuO₃ and a bismuth borate.", "electronic_dielectric_constant": 2.42, "static_dielectric_constant": 5.24, "mean_born_charges_e": {"B": 2.3, "O": -1.72, "Si": 3.29, "Zr": 4.14}}, "run_times": ["r²SCAN+rVV10 relaxation, perturbation theory with a field and Allen–Feldman sums in our DFT code (98 atoms): 442 s on 16 vCPUs (AMD EPYC)."]}